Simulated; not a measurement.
{"formula": "Rb2(O2)F2", "space_group": "P2_1/c", "property": "Bader charges", "method": {"name": "r²SCAN, with Bader's analysis of the density", "program": "our DFT code", "known_error": "In our tests on over 100 crystals, our DFT code's and VASP's mean charges of an element differed by 0.01 e in the median, and by about 0.3 e at most, in perchlorates, where our DFT code's match a calculation with all the electrons."}, "notes": ["A Bader charge is not an oxidation state: in a salt it's usually smaller, and in an alloy it also counts how the atoms share the space.", "Our own script averages the atoms' charges, and gives any maximum of the density on a bond between two like atoms of a non-metal or metalloid to those atoms.", "The remaining notes are on the crystal's structure and ground state.", "Where the moments lie on non-metals, the gap in r²SCAN can be far narrower than a hybrid functional's.", "r²SCAN can choose the wrong magnetic order, or give one to a crystal that really has none."], "caution": "The crystal's structure or ground state is in some doubt; see the notes after the results.", "values": {"mean_charges_e": {"Rb": 0.89, "O": -0.01, "F": -0.88}, "mean_basin_volumes_Å3": {"Rb": 26.7, "O": 17.2, "F": 18.9}}, "structure": {"cell": {"a": 8.986, "b": 3.889, "c": 7.868, "beta": 103.94}, "sites": [["Rb", "4e", 0.1633, 0.2496, 0.1699], ["O", "4e", 0.5, 0.5374, 0.4258], ["F", "4e", 0.1534, 0.7494, 0.9173]], "relaxed_in": "r²SCAN", "starting_structure": "a calculated one from the Alexandria database"}, "ground_state": {"method": "r²SCAN", "program": "our DFT code", "energy_above_hull_meV_per_atom": 49, "magnetic_order": "ferromagnetic", "kind_of_order_is_decided_in_this_method": false}, "notes_on_the_results": {"notes": ["The basins leave out 6% of the cell, where the density is under 0.001 electrons per bohr³.", "The remaining notes are on the crystal's structure and ground state.", "The magnetic order is undecided, since the lowest states are too close to rank with confidence."]}, "run_times": {"this_property": ["Our DFT code, r²SCAN single point with Bader charges (12 atoms, 192 k-points, spin-polarised): 24 s on 16 vCPUs (Intel Xeon)."]}}